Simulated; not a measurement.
{"formula": "Sc2NbZn", "space_group": "P4/mmm", "property": "plasma frequency and Fermi velocity", "method": {"name": "r²SCAN", "program": "The DFT code and BoltzTraP2 26.3.1", "known_error": "In our tests on 28 metals, its plasma frequencies missed the measured ones by 13% in the median and were mostly too high, most of all in the magnets Fe and FeSn, at 1.7 and 2.6 times the measured."}, "notes": ["BoltzTraP2 interpolated the bands from 1536 irreducible k-points. The sums over the Fermi surface are at 300 K, without spin–orbit coupling. The plasma frequency is Drude's, unscreened. All electrons are taken to have one mean free path λ, which isn't calculated. Correlations that make electrons heavier are left out."], "structure": {"cell": {"a": 3.12, "c": 8.018}, "sites": [["Sc", "2g", 0, 0, 0.2664], ["Nb", "1c", 0.5, 0.5, 0], ["Zn", "1d", 0.5, 0.5, 0.5]], "relaxed_in": "r²SCAN", "starting_structure": "a calculated one from the Alexandria database"}, "values": {"plasma_frequency_eV": 3.81, "rms_fermi_velocity_1e5_m_per_s": 3.74, "resistivity_times_mean_free_path_1e-16_ohm_m2": 13.5, "lowest_plasma_frequency_eV": 3.12, "highest_plasma_frequency_eV": 4.12, "resistivity_times_mean_free_path_along_best_axis_1e-16_ohm_m2": 11.8, "resistivity_times_mean_free_path_along_worst_axis_1e-16_ohm_m2": 19.0}, "ground_state": {"method": "r²SCAN", "program": "dft", "energy_above_hull_meV_per_atom": 119, "magnetic_order": "none"}, "notes_on_the_results": {"notes": ["The plasma frequency is 4.12 eV in the ab plane and 3.12 along c, with a root mean square of 3.81. On their own k-mesh, these sums have 0.78 states per eV and atom at the Fermi level.", "The resistivity times λ is 11.8 × 10⁻¹⁶ Ω m² in the ab plane and 19.0 along c, with a harmonic mean of 13.5."]}, "run_times": {"this_property": ["r²SCAN single point with band energies, 6 runs (4 atoms, 588 k-points): from 12 s (bands at 105 k-points) to 22 s (bands at 594 k-points) on 4 vCPUs (Intel Xeon), summing to 92 s.", "r²SCAN single point with band energies (4 atoms, 588 k-points, bands at 1,536 k-points): 8 s on 16 vCPUs (AMD EPYC).", "BoltzTraP2, band interpolation and Boltzmann transport, 4 runs (4 atoms, 5 bands): from 4 s (243 irreducible k-points) to 18 s (1,536 irreducible k-points) on 4 vCPUs (AMD EPYC), summing to 33 s.", "Together these used 10 vCPU-minutes."]}}